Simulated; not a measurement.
{"formula": "Ni2PtSe6", "space_group": "C2/m", "property": "relaxed structure and formation energy", "method": {"name": "r²SCAN+rVV10", "program": "dft", "known_error": "On layered crystals in our tests, it missed measured formation enthalpies by 0.08 eV per atom and volumes by 1.9% on average. Its competing phases and elements may have used any of our builds. Put on one zero, their energies agreed within 0.13 meV per atom in nine of ten, but about one magnetic run in fifty ended in another state."}, "notes": ["A learned potential took the relaxation's first steps, and DFT finished it. No distortion of lower symmetry was looked for, except any that an order of spins or orbitals brings, so the crystal may be unstable against one.", "The values with spin–orbit coupling rest on a further run, with no atom moved. All the others leave it out.", "The hull is built from a list of measured and predicted phases of these elements, in the same method. Most of those were relaxed by a learned potential and then loosely by DFT, which in a few left the potential's cell as it was.", "In our tests the cohesive energies of 22 transition metals missed by 0.4 eV per atom on average, and a compound carries its elements' errors in proportion.", "The states at the Fermi level are averaged over about 0.1 eV.", "A label such as Se1 counts that element's sites, in the structure's order.", "The formation energy is relative to ferromagnetic fcc Ni, fcc Pt and trigonal Se.", "Our list of phases has no other structure of this formula, so none was compared."], "structure": {"cell": {"a": 11.901, "b": 3.619, "c": 7.982, "beta": 96.85}, "sites": [["Ni", "4i", 0.3296, 0, 0.6653], ["Pt", "2a", 0, 0, 0], ["Se", "4i", 0.1429, 0, 0.5212], ["Se", "4i", 0.1993, 0, 0.1444], ["Se", "4i", 0.477, 0, 0.2083]], "relaxed_in": "r²SCAN+rVV10", "before_relaxation": {"source": "a calculated one from the Alexandria database", "space_group": "C2/m", "cell": {"a": 11.999, "b": 3.673, "c": 8.02, "beta": 95.73}, "sites": [["Ni", "4i", 0.3295, 0, 0.6655], ["Pt", "2a", 0, 0, 0], ["Se", "4i", 0.1442, 0, 0.5227], ["Se", "4i", 0.1983, 0, 0.1422], ["Se", "4i", 0.4784, 0, 0.2102]]}}, "values": {"formation_energy_eV_per_atom": -0.363, "energy_above_hull_meV_per_atom": 15, "cohesive_energy_eV_per_atom": 3.94, "band_gap_eV": 0.0, "states_at_fermi_level_per_eV_per_atom": 0.43, "unenhanced_sommerfeld_coefficient_mJ_per_K2_per_mol_of_atoms": 1.01, "density_g_per_cm3": 7.65, "volume_Å3_per_atom": 18.96, "magnetic_order": "none", "formation_energy_with_spin_orbit_eV_per_atom": -0.36, "band_gap_with_spin_orbit_eV": 0.0, "states_at_fermi_level_with_spin_orbit_per_eV_per_atom": 0.44, "dimensions_of_bonding": 2, "is_polar": false, "nearest_neighbours_Å": {"Ni–Se": 2.38, "Pt–Se": 2.49}, "neighbours": {"Ni": "6 Se at 2.38 to 2.41 Å [NiSe₆ octahedron, angles 82 to 98°]", "Pt": "6 Se (4 at 2.49 and 2 at 2.51 Å) [PtSe₆ octahedron, angles 82 to 98°]", "Se1": "3 Ni (1 at 2.38 and 2 at 2.39 Å)", "Se2": "2 Ni at 2.41 Å and 1 Pt at 2.51 Å", "Se3": "1 Ni at 2.40 Å and 2 Pt at 2.49 Å"}, "shortest_distances_of_other_pairs_Å": {"Ni–Ni": 3.55, "Pt–Pt": 3.62, "Ni–Pt": 3.64}, "lowest_mixture_of_other_formulas": [{"formula": "NiSe2", "space_group": "Pa-3", "share_of_atoms": 0.667, "formation_energy_eV_per_atom": -0.346, "structure_is_from": "the Materials Project"}, {"formula": "PtSe2", "space_group": "P-3m1", "share_of_atoms": 0.333, "formation_energy_eV_per_atom": -0.443, "structure_is_from": "the Materials Project"}], "energy_above_that_mixture_meV_per_atom": 15}, "notes_on_the_results": {"notes": ["Through its 6 Se, Ni shares edges with 4 Ni and 2 Pt. Through its 6 Se, Pt shares edges with 4 Ni and 2 Pt.", "The strongest bonds, judged by their lengths, form layers, and the shortest contact between those is Se–Se at 3.27 Å.", "No lower state came from starting with parallel or opposed spins. The first, coarse run had moments, which died in the relaxation."]}, "run_times": {"relaxation_and_ground_state": ["r²SCAN+rVV10 single point, 5 runs (9 atoms): from 13 s (200 k-points, light settings) to 30 s (60 k-points, spin-polarised) on 4 vCPUs (AMD EPYC), summing to 92 s.", "r²SCAN+rVV10 single point, 8 runs (spin-polarised, light settings): from 9 s (9 atoms, 200 k-points) to 35 s (18 atoms, 120 k-points) on 16 vCPUs (AMD EPYC), summing to 2.5 min.", "r²SCAN+rVV10 relaxation, 3 runs (9 atoms): from 13 s to 30 s (both of those: 240 k-points, spin-polarised, 6 steps) on 16 vCPUs (AMD EPYC), summing to 60 s.", "r²SCAN+rVV10 single point with band energies (9 atoms, 288 k-points, bands at 353 k-points): 16 s on 16 vCPUs (AMD EPYC).", "r²SCAN+rVV10 single point with density of states (9 atoms, 128 k-points, 1,024-point k-mesh for the density of states): 16 s on 16 vCPUs (AMD EPYC).", "r²SCAN+rVV10+SOC single point with density of states (9 atoms, 128 k-points, 1,024-point k-mesh for the density of states): 46 s on 16 vCPUs (AMD EPYC).", "Together these used 82 vCPU-minutes."]}}